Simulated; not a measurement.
{"formula": "C2H4O2", "space_group": "Pna2_1", "property": "band gap under pressure", "method": {"name": "r²SCAN+rVV10, from cells of slightly less and more volume with the shape and atoms relaxed, at 0 K", "program": "dft", "known_error": "In our tests of r²SCAN on nine mostly stiff crystals without moments, the gap's dE/d ln V was on average 1.0 eV from the measured one and its dE/dP 7 meV per GPa, though a soft crystal's error per GPa can be many times that."}, "notes": ["Its molecules, chains or layers are only weakly bound to one another, so the modulus, and any slope per GPa, is rough.", "The remaining notes are on the crystal's structure and ground state.", "In a crystal of molecules, the gap in r²SCAN+rVV10 was typically 35 to 45% narrower than by G₀W₀ in our tests."], "caution": "Some of these results are doubtful; see the notes after them.", "structure": {"cell": {"a": 13.144, "b": 3.784, "c": 5.61}, "sites": [["C", "4a", 0.0899, 0.1118, 0], ["C", "4a", 0.164, 0.1929, 0.1932], ["H", "4a", 0.0279, -0.0458, 0.0742], ["H", "4a", 0.0562, 0.3556, 0.9333], ["H", "4a", 0.1271, -0.0332, 0.8574], ["H", "4a", 0.1809, 0.4456, 0.4869], ["O", "4a", 0.1263, 0.3891, 0.3654], ["O", "4a", 0.2475, 0.5874, 0.6992]], "relaxed_in": "r²SCAN+rVV10", "starting_structure": "a measured one from the Crystallography Open Database"}, "values": {"gap_slope_with_pressure_meV_per_GPa": -71.0, "gap_slope_with_log_volume_eV": 0.87, "least_direct_gap_slope_with_log_volume_eV": 0.87, "hydrostatic_bulk_modulus_GPa": 12.2}, "ground_state": {"method": "r²SCAN+rVV10", "program": "dft", "energy_above_hull_meV_per_atom": 109, "band_gap_eV": 5.7, "magnetic_order": "none"}, "notes_on_the_results": {"notes": ["With 2% less and more volume (steps of 0.02 in ln V), and the shape and atoms relaxed, the pressure changes by +0.26 and −0.23 GPa, which is a bulk modulus of 12.2 GPa. Each 1% of volume changes a by 0.19%, b by 0.42% and c by 0.39%.", "The r²SCAN+rVV10 gap changes by −18 meV when squeezed and by +17 meV when stretched, so dE/d ln V is 0.87 eV and dE/dP is −71.0 meV per GPa.", "The gap stays direct, so the least direct gap has nearly the same slope.", "A slope of under 1 eV in the volume is within the method's error, so even its sign is unsure.", "The remaining notes are on the crystal's structure and ground state.", "Its volume ends 6% smaller than in the measured structure from which it began. The calculation leaves out thermal and zero-point expansion."]}, "run_times": {"this_property": ["r²SCAN+rVV10 relaxation in a fixed cell, 8 runs (32 atoms, 140 k-points): from 12 s (1 step) to 51 s (8 steps) on 16 vCPUs, summing to 3.5 min.", "r²SCAN+rVV10 single point with band energies, 3 runs (32 atoms, 32 k-points, bands at 32 k-points): 8 to 12 s each on 16 vCPUs (Intel Xeon), summing to 30 s.", "Together these used 64 vCPU-minutes."]}}